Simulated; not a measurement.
{"formula": "ZnZrN2", "space_group": "P3m1", "property": "surface energy and band edges", "of": {"face": "(1 0 -1 3)", "terminations": ["Zn, with N at 0.35 Å beneath it as cut", "N, with Zr at 0.33 Å beneath it as cut"]}, "method": {"name": "r²SCAN on a slab", "program": "dft"}, "notes": ["The cut breaks 9.1 Zn–N (1.93 to 2.14 Å) and 6.1 Zr–N (2.13 to 2.33 Å) bonds per nm², for the two new faces together.", "The slab's two sides differ, so its energy and stress are their means, and any pair of numbers is in the order of the terminations.", "The slab is bare and stoichiometric. A learned potential (PET-OMat) chose its cut.", "The remaining notes are on the crystal's structure and ground state.", "The gap in r²SCAN is typically 20 to 30% too narrow, by our tests."], "caution": "Some of these results are doubtful; see the notes after them.", "values": {"mean_surface_energy_J_per_m2": null, "ionisation_energy_eV": null, "electron_affinity_eV": null}, "structure": {"cell": {"a": 3.279, "c": 5.274}, "sites": [["Zn", "1a", 0, 0, 0], ["Zr", "1b", "1/3", "2/3", 0.4479], ["N", "1a", 0, 0, 0.6332], ["N", "1c", "2/3", "1/3", 0.1898]], "relaxed_in": "r²SCAN", "starting_structure": "a calculated one from the Materials Project", "slab": {"atoms": 44, "thickness_A": 16.4, "surface_cell": {"a": 3.28, "b": 10.15, "gamma": 80.7}}}, "ground_state": {"method": "r²SCAN", "program": "dft", "energy_above_hull_meV_per_atom": 0, "magnetic_order": "none"}, "notes_on_the_results": {"notes": ["As cut, the slab has an electric field inside, from a polar cut or from charge that passes between its sides, and it wasn't relaxed. Another termination of this face needn't have one. Such a field tilts a slab's levels, and makes its energy depend on its thickness. So its figures are unreliable, and none is given as a value."], "on_the_method": {"known_error": "None applies, since it gives no value."}}, "run_times": {"this_property": ["The learned potential PET-OMat, first guess at the structure, which DFT may not use (4 atoms): 9 s on 4 vCPUs (AMD EPYC).", "The learned potential PET-OMat, screening and relaxations of candidate slabs, 5 runs (at most 128 atoms): from 33 s (1 face) to 4.7 min (12 faces) on 16 vCPUs, summing to 8.5 min.", "r²SCAN single point, 9 runs: from 15 s (40 atoms, 21 k-points, cell with vacuum) to 2.1 min (32 atoms, 153 k-points, cell with vacuum) on 16 vCPUs (AMD EPYC), summing to 8.4 min.", "r²SCAN single point, 9 runs: from 5 s (4 atoms, 240 k-points) to 63 s (4 atoms, 4,080 k-points) on 4 vCPUs, summing to 3.6 min.", "r²SCAN relaxation in a fixed cell, 2 runs (12 k-points, cell with vacuum): 14 s (28 atoms, 5 steps) and 22 s (44 atoms, 6 steps) on 16 vCPUs (AMD EPYC).", "r²SCAN single point with band energies (44 atoms, 16 k-points, bands at 38 k-points, cell with vacuum): 57 s on 16 vCPUs (AMD EPYC).", "r²SCAN single point with band energies, 2 runs (4 atoms, bands at 1 k-point): 5 s (240 k-points) and 5 s (196 k-points) on 4 vCPUs (AMD EPYC).", "HSE06 single point with band energies, 2 runs (4 atoms, 240 k-points): 7 s (bands at 1 k-point) and 10 s (bands at 2 k-points) on 16 vCPUs (AMD EPYC).", "HSE06 single point (28 atoms, 9 k-points, cell with vacuum): 3.5 min on 16 vCPUs (AMD EPYC).", "Together these used 6.2 vCPU-hours.", "These runs were for 5 cuts of its faces together."]}}